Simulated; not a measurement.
{"formula": "InP", "space_group": "F-43m", "property": "vacancy", "of": {"defect": "P vacancy", "charge": 0}, "method": {"name": "r²SCAN+rVV10 supercell, relaxed in a fixed cell", "program": "dft", "known_error": "In 25 pure metals the vacancy's energy was 0.3 eV from the measured one on average and up to 1.1 eV off, and five vacancies other than O's in compounds with a gap were 0.2 to 1.1 eV too low; no alloy or metallic compound was checked, and of magnetic compounds only two oxides, whose O vacancies were 0.3 and 0.9 eV too high."}, "notes": ["It is in a supercell of 64 atoms that repeats every 11.8 Å.", "In the compound the chemical potential of P is at most its element's, and wherever it is lower, the vacancy costs less by as much.", "Only the neutral defect was calculated, though in a crystal with a gap a charged one may cost less."], "caution": "The crystal's structure or ground state is in some doubt; see the notes after the results.", "values": {"formation_energy_with_its_atom_put_in_its_element_eV": 3.15, "the_same_with_no_atom_moved_eV": 3.42, "element_as": "black P (space group Cmce; measured enthalpies start from red P or else from white P, which lies higher)", "change_of_net_moment_muB": 1.0}, "structure": {"cell": {"a": 5.886}, "sites": [["In", "4a", 0, 0, 0], ["P", "4c", 0.25, 0.25, 0.25]], "relaxed_in": "r²SCAN+rVV10", "starting_structure": "a measured one from the Crystallography Open Database"}, "ground_state": {"method": "r²SCAN+rVV10", "program": "dft", "energy_above_hull_meV_per_atom": 0, "magnetic_order": "none"}, "notes_on_the_results": {"notes": ["Relaxing moves the nearest atoms: 4 In by 0.27 Å inwards on average.", "The crystal's gap in r²SCAN+rVV10 is 1.06 eV, and the vacancy leaves 1.0 electrons in levels about 0.2 eV under the conduction band. In so small a cell, the vacancy's energy can lie 0.5 eV from a lone one's.", "A learned potential (PET-OMat) gave DFT its first guess, and found no other low minimum by pushing the atoms around this vacancy.", "The remaining notes are on the crystal's structure and ground state.", "At its size, the gap in r²SCAN+rVV10 is typically 20 to 40% too narrow, by our tests, and can be under half the real one."]}, "run_times": {"this_property": ["The learned potential PET-OMat, relaxations of a supercell with a vacancy (63 atoms, 1 defect position): 36 s on 16 vCPUs (AMD EPYC).", "r²SCAN+rVV10 relaxation in a fixed cell, 3 runs (4 k-points): from 1.9 min (63 atoms, 4 steps) to 3.0 min (64 atoms, 4 steps) on 16 vCPUs, summing to 7.0 min.", "r²SCAN+rVV10 single point, 4 runs (63 atoms, spin-polarised): from 38 s (4 k-points) to 2.6 min (3×3×3 k-mesh) on 16 vCPUs, summing to 5.4 min.", "r²SCAN+rVV10 single point, 2 runs (2 atoms): 2 s (128 k-points) and 6 s (864 k-points) on 4 vCPUs.", "Together these used 3.5 vCPU-hours.", "Its runs, timed or not, include those on the perfect crystal, but not any shared ones behind its element's energy."]}}